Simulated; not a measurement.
{"formula": "Cs2Ce2NpS6", "space_group": "C2/m", "property": "orbital make-up of the electronic states", "method": {"name": "r²SCAN+rVV10, with Löwdin's projections of the states", "program": "our DFT code", "known_error": "In our tests on 61 crystals, our DFT code and VASP agreed within 0.05 eV on a centre and 1 point on a share nine times in ten, but another choice of orbitals often changes a share by 10 to 60% of itself, and typically moves a centre by 0.1 eV, or by 0.3 for an early metal's d and 0.7 for a metal's p."}, "notes": ["Our DFT code projects the states on free atoms' orbitals, made orthogonal by Löwdin's method, and our own script averages over energy, so counts and shares are approximate.", "A shell's centre is the mean energy of the middle 80% of its filled states, over all its element's atoms, and its marks are the means around their 10% and 90% points. Its count includes its share of the bonds, so a formally empty shell has one too.", "Energies are from the valence-band top, and states are counted down to −12 eV, or −17 for Cs 5p, Ce 5d, Np 6d and S 3p. A shell may have gaps between its marks, so its centre is a mean and needn't be a level. Weight in a distant band can pull a mark far out, and the centre too.", "In reality the 5f states of Np are much changed by spin–orbit coupling and by correlation, which are left out, so their figures are only a rough guide.", "The shares of the highest filled and the lowest empty state are means over any states that are degenerate with them. Those within 0.3 eV can differ, since a flatter band nearby can outweigh that state.", "The rest of the states lies in shells that aren't named, such as most elements' outer s, or in no orbital, as between the atoms. Most metals' empty p shells aren't projected on, so their neighbours' counts and shares take in part of that weight.", "The empty d shell of Cs isn't projected on, so the other atoms' shares take in part of that weight.", "The d shells of Ce and Np are wide enough to take in part of the neighbours' states, so their weight in the filled states can be too high.", "These states are calculated without spin–orbit coupling, which would split Ce 4f and Cs 5p.", "The remaining notes are on the crystal's structure and ground state.", "r²SCAN leaves the 4f electron of trivalent Ce at the Fermi level, which can make an insulator a metal. A partly filled 4f shell has several states in r²SCAN, and a calculation can end in one that is up to 0.1 eV per atom above the lowest.", "A partly filled 5f shell has several states in r²SCAN, and a calculation can end in one that is up to 0.1 eV per atom above the lowest, with another gap and another ranking of the magnetic orders.", "The ground state's moments on neptunium are the spins alone, without the orbital moments that spin–orbit coupling brings. The real moments on neptunium, and their order, may be quite different, or they may vanish.", "r²SCAN puts the filled 5f levels of neptunium too high and the empty ones too low, so the real gap may be much wider than r²SCAN's.", "r²SCAN+rVV10 can choose the wrong magnetic order, or give one to a crystal that really has none."], "caution": "The crystal's structure or ground state is in some doubt; see the notes after the results.", "structure": {"cell": {"a": 7.218, "b": 12.432, "c": 8.489, "beta": 106.76}, "sites": [["Cs", "4g", 0, 0.1704, 0], ["Ce", "4h", 0, 0.3341, 0.5], ["Np", "2c", 0, 0, 0.5], ["S", "4i", 0.2557, 0, 0.3197], ["S", "8j", 0.2203, 0.1607, 0.6798]], "relaxed_in": "r²SCAN+rVV10", "starting_structure": "a calculated one from the Alexandria database"}, "values": {"filled_shells": {"Cs 5p": {"electrons_per_atom": 6.0, "centre_eV": -9.39, "lower_mark_eV": -9.7, "upper_mark_eV": -9.2}, "Ce 5d": {"electrons_per_atom": 1.7, "centre_eV": null, "lower_mark_eV": null, "upper_mark_eV": -2.6}, "Ce 4f": {"electrons_per_atom": 1.2, "centre_eV": -0.38, "lower_mark_eV": -2.5, "upper_mark_eV": 0.0}, "Np 6d": {"electrons_per_atom": 2.2, "centre_eV": null, "lower_mark_eV": null, "upper_mark_eV": -3.0}, "Np 5f": {"electrons_per_atom": 3.9, "centre_eV": -1.82, "lower_mark_eV": -2.9, "upper_mark_eV": -1.3}, "S 3p": {"electrons_per_atom": 4.7, "centre_eV": -3.03, "lower_mark_eV": -4.0, "upper_mark_eV": -2.2}}, "shares_within_0.3_eV_of_the_valence_band_top_percent": {"Ce 4f": 94, "Np 5f": 4, "Ce 5d": 1, "S 3p": 1, "the rest": 1}, "shares_within_0.3_eV_of_the_conduction_band_bottom_percent": {"Np 5f": 73, "Ce 4f": 11, "S 3p": 8, "Ce 5d": 5, "the rest": 3}, "shares_of_the_highest_filled_state_percent": {"Ce 4f": 100}, "shares_of_the_lowest_empty_state_percent": {"Np 5f": 62, "Ce 4f": 23, "Ce 5d": 8, "S 3p": 4, "the rest": 2}, "other_spins_edge_below_the_valence_band_top_eV": 1.97, "other_spins_edge_above_the_conduction_band_bottom_eV": 0.7, "top_and_bottom_have_opposite_spins": false}, "ground_state": {"method": "r²SCAN+rVV10", "program": "our DFT code", "energy_above_hull_meV_per_atom": 10, "magnetic_order": "ferromagnetic", "kind_of_order_is_decided_in_this_method": false}, "notes_on_the_results": {"notes": ["Part of Ce 5d lies far down, among the s bands, which pull its lower mark down to −12.6 eV, and can pull its centre too, which comes out at −4.35 eV, so neither is given as a value.", "Part of Np 6d lies far down, among the s bands, which pull its lower mark down to −12.8 eV, and can pull its centre too, which comes out at −4.99 eV, so neither is given as a value.", "The highest energy at which Cs 5p holds most of the states is −9.10 eV, and the next band begins 4.55 eV above that.", "The remaining notes are on the crystal's structure and ground state.", "The magnetic order is undecided, since the lowest states are too close to rank with confidence."]}, "run_times": {"this_property": ["Our DFT code, r²SCAN+rVV10 single point with density of states (11 atoms, 100 k-points, 567-point k-mesh for the density of states, spin-polarised): 1.7 min on 16 vCPUs (Intel Xeon)."]}}